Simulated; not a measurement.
{"series": "AlN with n Y on cation sites, in a cell of 48 formula units, with the dopants filling adjacent basal planes in turn, stress-free", "what_changes": "the number n", "about": "These values are gathered from the members' own records, and the series may have further members that aren't given here. A pair of members is compared in the methods that have both. The methods disagree on it if two put it in opposite orders, each by more than any stated margin, and it's otherwise too close to tell if one is within that margin. Signs are counted likewise. A percentage is null where the mean size is within the margin. Agreement between methods doesn't show that they're right.", "quantities": [{"quantity": "the rock salt phase's energy over the wurtzite phase's, in meV per formula unit", "methods_and_checks": ["DFT, from structures that the learned potential PET-MAD proposed. Each semilocal functional has its own relaxations, and any other method is a single point on those of r²SCAN+rVV10. Rock salt's cations are always quasi-random. The nearest checks against measurements follow, for r²SCAN+rVV10. The dopant's share past which rock salt is lower than wurtzite, against where it first appears in films: 33% off on 4 values (mark 25%). This missed our marks. It's 49% against 35 to 40% in AlScN, 37% against 58% in ZnMgO, and 19% against 30% in AlCrN."], "members": [{"member": "n = 0 (Al48N48)", "r²SCAN+rVV10": 300.9, "r²SCAN": 342.2, "PBEsol": 208.7, "LDA": 194.0, "HSE06": 290.4, "RPA@r²SCAN": 313.4}, {"member": "n = 4 (Al44Y4N48)", "r²SCAN+rVV10": 309.1, "r²SCAN": 350.8, "PBEsol": 213.2, "LDA": 202.9, "HSE06": 300.1}, {"member": "n = 8 (Al40Y8N48)", "r²SCAN+rVV10": 269.6, "r²SCAN": 311.1, "PBEsol": 181.6, "LDA": 173.0, "HSE06": 263.8}, {"member": "n = 12 (Al36Y12N48)", "r²SCAN+rVV10": 161.4, "r²SCAN": 199.4, "PBEsol": 95.5, "LDA": 86.2, "HSE06": 159.2}], "agreement": {"margin": 2.0, "all methods": {"on_each_member's_sign": {"agree": 4, "disagree": 0}, "on_each_pair's_order": {"agree": 6, "disagree": 0}}, "r²SCAN against r²SCAN+rVV10": {"on_each_member's_sign": {"agree": 4, "disagree": 0}, "on_each_pair's_order": {"agree": 6, "disagree": 0}, "mean_difference": 40.6, "mean_absolute_difference_as_percent_of_the_mean_size": 15.6, "mean_absolute_difference_in_changes_between_members_as_percent_of_their_mean_size": 2.4}, "PBEsol against r²SCAN+rVV10": {"on_each_member's_sign": {"agree": 4, "disagree": 0}, "on_each_pair's_order": {"agree": 6, "disagree": 0}, "mean_difference": -85.5, "mean_absolute_difference_as_percent_of_the_mean_size": 32.9, "mean_absolute_difference_in_changes_between_members_as_percent_of_their_mean_size": 19.9}, "LDA against r²SCAN+rVV10": {"on_each_member's_sign": {"agree": 4, "disagree": 0}, "on_each_pair's_order": {"agree": 6, "disagree": 0}, "mean_difference": -96.2, "mean_absolute_difference_as_percent_of_the_mean_size": 37.0, "mean_absolute_difference_in_changes_between_members_as_percent_of_their_mean_size": 22.1}, "HSE06 against r²SCAN+rVV10": {"on_each_member's_sign": {"agree": 4, "disagree": 0}, "on_each_pair's_order": {"agree": 6, "disagree": 0}, "mean_difference": -6.88, "mean_absolute_difference_as_percent_of_the_mean_size": 2.6, "mean_absolute_difference_in_changes_between_members_as_percent_of_their_mean_size": 5.9}}}, {"quantity": "the wurtzite phase's gap, in eV", "methods_and_checks": ["DFT, from structures that the learned potential PET-MAD proposed. Each semilocal functional has its own relaxations, and any other method is a single point on those of r²SCAN+rVV10. The gap counts a defect's level. The nearest checks against measurements follow. The HSE06 gap, against AlScN, AlBN, AlYN and ZnMgO films: 12% off on 13 values (mark 10%); the changes are 39% off; 7 of 8 go the right way. This missed our marks."], "members": [{"member": "n = 0 (Al48N48)", "r²SCAN+rVV10": 4.89, "r²SCAN": 4.9, "PBEsol": 4.11, "LDA": 4.42, "HSE06": 5.63, "G₀W₀@r²SCAN": 6.42}, {"member": "n = 4 (Al44Y4N48)", "r²SCAN+rVV10": 3.79, "r²SCAN": 3.82, "PBEsol": 3.23, "LDA": 3.35, "HSE06": 4.56}, {"member": "n = 8 (Al40Y8N48)", "r²SCAN+rVV10": 3.29, "r²SCAN": 3.32, "PBEsol": 2.74, "LDA": 2.89, "HSE06": 4.01}, {"member": "n = 12 (Al36Y12N48)", "r²SCAN+rVV10": 2.79, "r²SCAN": 2.84, "PBEsol": 2.29, "LDA": 2.41, "HSE06": 3.46}], "agreement": {"margin": 0.03, "all methods": {"on_each_member's_sign": {"agree": 4, "disagree": 0}, "on_each_pair's_order": {"agree": 6, "disagree": 0}}, "r²SCAN against r²SCAN+rVV10": {"on_each_member's_sign": {"agree": 4, "disagree": 0}, "on_each_pair's_order": {"agree": 6, "disagree": 0}, "mean_difference": 0.03, "mean_absolute_difference_as_percent_of_the_mean_size": 0.8, "mean_absolute_difference_in_changes_between_members_as_percent_of_their_mean_size": 1.8}, "PBEsol against r²SCAN+rVV10": {"on_each_member's_sign": {"agree": 4, "disagree": 0}, "on_each_pair's_order": {"agree": 6, "disagree": 0}, "mean_difference": -0.597, "mean_absolute_difference_as_percent_of_the_mean_size": 16.2, "mean_absolute_difference_in_changes_between_members_as_percent_of_their_mean_size": 12.5}, "LDA against r²SCAN+rVV10": {"on_each_member's_sign": {"agree": 4, "disagree": 0}, "on_each_pair's_order": {"agree": 6, "disagree": 0}, "mean_difference": -0.422, "mean_absolute_difference_as_percent_of_the_mean_size": 11.4, "mean_absolute_difference_in_changes_between_members_as_percent_of_their_mean_size": 4.6}, "HSE06 against r²SCAN+rVV10": {"on_each_member's_sign": {"agree": 4, "disagree": 0}, "on_each_pair's_order": {"agree": 6, "disagree": 0}, "mean_difference": 0.725, "mean_absolute_difference_as_percent_of_the_mean_size": 19.6, "mean_absolute_difference_in_changes_between_members_as_percent_of_their_mean_size": 4.7}}}, {"quantity": "the barrier to uniform reversal by the layered hexagonal structure, in meV per formula unit", "methods_and_checks": ["DFT, from structures that the learned potential PET-MAD proposed. Each semilocal functional has its own relaxations, and any other method is a single point on those of r²SCAN+rVV10. A barrier is its top over the starting state, so it leaves out the larger climb from any lower structure on the way. Barriers have no measured values. The nearest checks against measurements follow, for r²SCAN+rVV10. The steepest slope of a uniform reversal's energy against its polarisation, in stress-free cells, against alloy films' coercive fields: 4.0 times as large on 9 values (mark 50%). This missed our marks. In clamped AlScN it's 6 times. Films switch by nuclei and moving walls. That slope's relative changes, against those of coercive fields: the changes are 39% off; 12 of 14 go the right way. This met our marks."], "members": [{"member": "n = 0 (Al48N48)", "r²SCAN+rVV10": 226.2, "r²SCAN": 234.8, "PBEsol": 194.5, "LDA": 194.1, "HSE06": 223.6, "RPA@r²SCAN": 243.0}, {"member": "n = 4 (Al44Y4N48)", "r²SCAN+rVV10": 225.3, "r²SCAN": 234.1, "PBEsol": 186.7, "LDA": 186.9, "HSE06": 219.5}, {"member": "n = 8 (Al40Y8N48)", "r²SCAN+rVV10": 238.6, "r²SCAN": 247.0, "PBEsol": 194.4, "LDA": 196.7, "HSE06": 227.3}, {"member": "n = 12 (Al36Y12N48)", "r²SCAN+rVV10": 317.2, "r²SCAN": 322.9, "PBEsol": 260.5, "LDA": 270.7, "HSE06": 293.9}], "agreement": {"margin": 2.0, "all methods": {"on_each_member's_sign": {"agree": 4, "disagree": 0}, "on_each_pair's_order": {"agree": 4, "disagree": 0, "too_close_to_tell": 2}}, "r²SCAN against r²SCAN+rVV10": {"on_each_member's_sign": {"agree": 4, "disagree": 0}, "on_each_pair's_order": {"agree": 5, "disagree": 0, "too_close_to_tell": 1}, "mean_difference": 7.88, "mean_absolute_difference_as_percent_of_the_mean_size": 3.1, "mean_absolute_difference_in_changes_between_members_as_percent_of_their_mean_size": 3.3}, "PBEsol against r²SCAN+rVV10": {"on_each_member's_sign": {"agree": 4, "disagree": 0}, "on_each_pair's_order": {"agree": 4, "disagree": 0, "too_close_to_tell": 2}, "mean_difference": -42.8, "mean_absolute_difference_as_percent_of_the_mean_size": 17.0, "mean_absolute_difference_in_changes_between_members_as_percent_of_their_mean_size": 28.0}, "LDA against r²SCAN+rVV10": {"on_each_member's_sign": {"agree": 4, "disagree": 0}, "on_each_pair's_order": {"agree": 5, "disagree": 0, "too_close_to_tell": 1}, "mean_difference": -39.7, "mean_absolute_difference_as_percent_of_the_mean_size": 15.8, "mean_absolute_difference_in_changes_between_members_as_percent_of_their_mean_size": 16.2}, "HSE06 against r²SCAN+rVV10": {"on_each_member's_sign": {"agree": 4, "disagree": 0}, "on_each_pair's_order": {"agree": 5, "disagree": 0, "too_close_to_tell": 1}, "mean_difference": -10.8, "mean_absolute_difference_as_percent_of_the_mean_size": 4.3, "mean_absolute_difference_in_changes_between_members_as_percent_of_their_mean_size": 23.5}}}, {"quantity": "the barrier on the lowest free path found, in meV per formula unit", "methods_and_checks": ["DFT, from structures that the learned potential PET-MAD proposed. Each semilocal functional has its own relaxations, and any other method is a single point on those of r²SCAN+rVV10. A barrier is its top over the starting state, so it leaves out the larger climb from any lower structure on the way. On a free path the rows of atoms needn't reverse in step, so its barrier depends on the cell's size. The main method is r²SCAN+rVV10. The other methods have only the saddle that is highest in the main one. Barriers have no measured values. The nearest checks against measurements follow, for r²SCAN+rVV10. The steepest slope of a uniform reversal's energy against its polarisation, in stress-free cells, against alloy films' coercive fields: 4.0 times as large on 9 values (mark 50%). This missed our marks. In clamped AlScN it's 6 times. Films switch by nuclei and moving walls. That slope's relative changes, against those of coercive fields: the changes are 39% off; 12 of 14 go the right way. This met our marks."], "members": [{"member": "n = 0 (Al48N48)", "r²SCAN+rVV10": 95.0, "r²SCAN": 91.4, "PBEsol": 92.5, "LDA": 96.0, "HSE06": 92.0}, {"member": "n = 4 (Al44Y4N48)", "r²SCAN+rVV10": 82.8, "r²SCAN": 79.6, "PBEsol": 80.0, "LDA": 83.2, "HSE06": 79.2}, {"member": "n = 8 (Al40Y8N48)", "r²SCAN+rVV10": 53.3, "r²SCAN": 50.7, "PBEsol": 52.2, "LDA": 54.4, "HSE06": 49.9}, {"member": "n = 12 (Al36Y12N48)", "r²SCAN+rVV10": 37.7, "r²SCAN": 36.7, "PBEsol": 35.2, "LDA": 37.0, "HSE06": 35.0}], "agreement": {"margin": 2.0, "all methods": {"on_each_member's_sign": {"agree": 4, "disagree": 0}, "on_each_pair's_order": {"agree": 6, "disagree": 0}}, "r²SCAN against r²SCAN+rVV10": {"on_each_member's_sign": {"agree": 4, "disagree": 0}, "on_each_pair's_order": {"agree": 6, "disagree": 0}, "mean_difference": -2.6, "mean_absolute_difference_as_percent_of_the_mean_size": 3.9, "mean_absolute_difference_in_changes_between_members_as_percent_of_their_mean_size": 4.2}, "PBEsol against r²SCAN+rVV10": {"on_each_member's_sign": {"agree": 4, "disagree": 0}, "on_each_pair's_order": {"agree": 6, "disagree": 0}, "mean_difference": -2.22, "mean_absolute_difference_as_percent_of_the_mean_size": 3.3, "mean_absolute_difference_in_changes_between_members_as_percent_of_their_mean_size": 2.5}, "LDA against r²SCAN+rVV10": {"on_each_member's_sign": {"agree": 4, "disagree": 0}, "on_each_pair's_order": {"agree": 6, "disagree": 0}, "mean_difference": 0.45, "mean_absolute_difference_as_percent_of_the_mean_size": 1.2, "mean_absolute_difference_in_changes_between_members_as_percent_of_their_mean_size": 3.0}, "HSE06 against r²SCAN+rVV10": {"on_each_member's_sign": {"agree": 4, "disagree": 0}, "on_each_pair's_order": {"agree": 6, "disagree": 0}, "mean_difference": -3.17, "mean_absolute_difference_as_percent_of_the_mean_size": 4.7, "mean_absolute_difference_in_changes_between_members_as_percent_of_their_mean_size": 1.5}}}, {"quantity": "the polarisation that reverses by the layered hexagonal structure, in μC/cm²", "methods_and_checks": ["DFT, from structures that the learned potential PET-MAD proposed. Each semilocal functional has its own relaxations, and any other method is a single point on those of r²SCAN+rVV10. The nearest checks against measurements follow, for r²SCAN+rVV10. The polarisation, against the remanent one of AlScN, AlBN, AlYN, AlGdN, GaScN and ZnMgO films: 7% off on 15 values (mark 10%); the changes are 37% off; 6 of 6 go the right way. This met our marks."], "members": [{"member": "n = 0 (Al48N48)", "r²SCAN+rVV10": 135.0, "r²SCAN": 134.7, "PBEsol": 133.8, "LDA": 136.0}, {"member": "n = 4 (Al44Y4N48)", "r²SCAN+rVV10": 129.1, "r²SCAN": 128.9, "PBEsol": 127.9, "LDA": 129.9}, {"member": "n = 8 (Al40Y8N48)", "r²SCAN+rVV10": 125.1, "r²SCAN": 124.8, "PBEsol": 123.7, "LDA": 125.7}, {"member": "n = 12 (Al36Y12N48)", "r²SCAN+rVV10": 120.8, "r²SCAN": 120.4, "PBEsol": 119.1, "LDA": 121.2}], "agreement": {"margin": 0.3, "all methods": {"on_each_member's_sign": {"agree": 4, "disagree": 0}, "on_each_pair's_order": {"agree": 6, "disagree": 0}}, "r²SCAN against r²SCAN+rVV10": {"on_each_member's_sign": {"agree": 4, "disagree": 0}, "on_each_pair's_order": {"agree": 6, "disagree": 0}, "mean_difference": -0.3, "mean_absolute_difference_as_percent_of_the_mean_size": 0.2, "mean_absolute_difference_in_changes_between_members_as_percent_of_their_mean_size": 1.3}, "PBEsol against r²SCAN+rVV10": {"on_each_member's_sign": {"agree": 4, "disagree": 0}, "on_each_pair's_order": {"agree": 6, "disagree": 0}, "mean_difference": -1.37, "mean_absolute_difference_as_percent_of_the_mean_size": 1.1, "mean_absolute_difference_in_changes_between_members_as_percent_of_their_mean_size": 3.6}, "LDA against r²SCAN+rVV10": {"on_each_member's_sign": {"agree": 4, "disagree": 0}, "on_each_pair's_order": {"agree": 6, "disagree": 0}, "mean_difference": 0.7, "mean_absolute_difference_as_percent_of_the_mean_size": 0.5, "mean_absolute_difference_in_changes_between_members_as_percent_of_their_mean_size": 4.3}}}]}